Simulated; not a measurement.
{"formula": "BaCaMg2Ge2", "space_group": "P-3m1", "property": "band gap", "method": {"name": "HSE06, without phonons or spin–orbit coupling", "program": "dft", "known_error": "In our tests HSE06 closed several narrow gaps, of up to 0.3 eV, and an optical one of 0.75 eV. A zero can also be false where the real crystal has a lower symmetry."}, "values": {"band_gap_eV": 0.0}, "structure": {"cell": {"a": 4.724, "c": 8.215}, "sites": [["Ba", "1a", 0, 0, 0], ["Ca", "1b", 0, 0, 0.5], ["Mg", "2d", "1/3", "2/3", 0.3223], ["Ge", "2d", "1/3", "2/3", 0.7146]], "relaxed_in": "r²SCAN", "starting_structure": "a calculated one from the Alexandria database"}, "ground_state": {"method": "r²SCAN", "program": "dft", "energy_above_hull_meV_per_atom": 66, "band_gap_eV": 0.0, "magnetic_order": "none"}, "notes_on_the_results": {"notes": ["The valence and conduction bands overlap, by at least 0.41 eV."]}, "run_times": {"this_property": ["HSE06 single point (6 atoms, 144 k-points): 14 s on 16 vCPUs (AMD EPYC)."]}}